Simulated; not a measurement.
{"formula": "K2OsBr6", "space_group": "I4/mmm", "property": "electric field gradients and quadrupole couplings", "method": {"name": "r²SCAN+rVV10", "program": "dft", "known_error": "These runs use the DFT code's usual PAW data, as the ground state did."}, "notes": ["The gradients are for atoms at rest. Vzz is the tensor's principal value of largest size. A coupling is the size of eQVzz/h, for the isotope's tabulated quadrupole moment Q (Stone, IAEA, INDC(NDS)-0833, 2021). A site's number counts its element's sites in the structure's order.", "Spin–orbit coupling is left out, which can move the gradients at and beside Os. In our tests it moved some heavy elements' by next to nothing, and Bi's in Bi₂Se₃ by over half.", "We haven't compared a gradient at Os with measurement, so the known error doesn't cover it.", "The gradients are those of the magnetic state, whose order, uneven filling of the orbitals or slight distortion can give a site a gradient or an asymmetry that the structure's symmetry forbids. Where it makes a site's atoms differ, the largest is given. An NQR line leaves out the hyperfine field of that order, which would split it.", "The gradient at Os depends on how its open d shell is filled, which spin–orbit coupling, left out here, can change. In our tests on four salts of Fe with nearly degenerate d orbitals, the splittings were mostly 1.6 to 3 times too large.", "The remaining notes are on the crystal's structure and ground state.", "The ground state's two gaps alone don't show whether spin–orbit coupling has inverted the bands.", "Without a U, the gap in r²SCAN+rVV10 of a compound with moments on an open d shell can be several times too narrow.", "With spin–orbit coupling a gap in r²SCAN+rVV10 is usually too narrow, unless the bands are inverted, so it needn't be nearer the real one than the gap without.", "The magnetic orders were compared without spin–orbit coupling, which is strong on Os, and can change which is lowest.", "r²SCAN+rVV10 can choose the wrong magnetic order, or give one to a crystal that really has none."], "caution": "The crystal's structure or ground state is in some doubt; see the notes after the results.", "values": {"sites": {"K": {"Vzz_1e21_V_per_m2": -0.33, "asymmetry": 0.0, "isotope": "39K", "quadrupole_coupling_size_MHz": 0.476, "highest_NQR_line_MHz": 0.238}, "Os": {"Vzz_1e21_V_per_m2": 33.2, "asymmetry": 0.0, "Vzz_axis": "along c (towards a neighbouring Br)", "isotope": "189Os", "quadrupole_coupling_size_MHz": 690, "highest_NQR_line_MHz": 345}, "Br1": {"Vzz_1e21_V_per_m2": 34.1, "asymmetry": 0.0, "isotope": "79Br", "quadrupole_coupling_size_MHz": 254, "highest_NQR_line_MHz": 127}, "Br2": {"Vzz_1e21_V_per_m2": 36.2, "asymmetry": 0.21, "isotope": "79Br", "quadrupole_coupling_size_MHz": 270, "highest_NQR_line_MHz": 136}}}, "structure": {"cell": {"a": 7.466, "c": 9.604}, "sites": [["K", "4d", 0, 0.5, 0.25], ["Os", "2a", 0, 0, 0], ["Br", "4e", 0, 0, 0.2553], ["Br", "8h", 0.2373, 0.2373, 0]], "relaxed_in": "r²SCAN+rVV10", "starting_structure": "a measured one from the Crystallography Open Database"}, "ground_state": {"method": "r²SCAN+rVV10", "program": "dft", "energy_above_hull_meV_per_atom": 5, "magnetic_order": "antiferromagnetic", "kind_of_order_is_decided_in_this_method": false}, "notes_on_the_results": {"notes": ["By Löwdin's projections in the DFT code, Os's d orbitals hold 6.52 electrons, and dxy + dx²−y² − (dxz + dyz)/2 − dz² is +0.63, with z along the axis of Vzz. These counts move charge from anions to cations, so they compare only between sites with like neighbours, and to about 0.03 electron. A positive imbalance makes Vzz more positive, but uneven p orbitals, which aren't counted, often outweigh it.", "The remaining notes are on the crystal's structure and ground state.", "The crystal's relaxation began in space group Fm-3m with 9 atoms in the primitive cell, and didn't keep that symmetry.", "The crystal lies 5 meV per atom above another structure of this formula, one from our own calculations in space group P2_1/c.", "The magnetic order is undecided, since the states that were compared may fill their orbitals differently.", "Against the structure on which the magnetic orders were first compared, the lowest one's relaxation strains the crystal by up to 6.0% and shifts atoms by up to 0.12 Å.", "By the formula's charges, its Os has four 5d electrons, and in an octahedron spin–orbit coupling usually leaves such an ion with no moment (J = 0). So the real crystal may well have no moments on Os, and no order of them. In our tests K₂OsBr₆ and Ba₂YIrO₆ kept their moments even with the coupling, though both are really non-magnetic (Warzanowski et al., doi:10.1103/PhysRevB.108.125120, 2023; and Hammerath et al., arXiv:1707.06027, 2017)."]}, "run_times": {"this_property": ["r²SCAN+rVV10 single point with electric field gradients (18 atoms, 72 k-points, spin-polarised): 64 s on 4 vCPUs (Intel Xeon).", "r²SCAN+rVV10 single point (18 atoms, 72 k-points, spin-polarised): 21 s on 16 vCPUs (AMD EPYC).", "Together these used 9.9 vCPU-minutes."]}}